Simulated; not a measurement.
{"formula": "BiMg2O2(PO4)", "space_group": "Cmcm", "property": "electronic permittivity and Born charges", "method": {"name": "HSE06 perturbation theory, with the ions held, on the structure from r²SCAN", "program": "dft", "known_error": "In our tests of HSE06 on 19 crystals without moments, the electronic permittivity was typically 2% from the measured one, and at worst 35% too low."}, "notes": ["Those differ slightly, which adds to the error of any difference between the runs, and can by itself fail a check.", "The indices and the reflectance, at normal incidence, hold well below the gap and above the vibrations, and the polarisability is by Clausius and Mossotti's relation. A single permittivity is a mean over directions, and the single index and the reflectance follow from the mean electronic permittivity. The principal indices are listed lowest first, and the birefringence is their spread.", "Tensors have x along a and y in the plane of a and b, and a Born tensor is that of the atom at its site's listed position, with a row for each direction of the field. An element's sites are numbered in the structure's order.", "The structure's stability wasn't tested in HSE06.", "The values leave out spin–orbit coupling.", "The remaining notes are on the crystal's structure and ground state.", "With spin–orbit coupling a gap in r²SCAN is usually too narrow, so it needn't be nearer the real one than the gap without."], "caution": "Some of these results are doubtful; see the notes after them.", "structure": {"cell": {"a": 7.802, "b": 11.939, "c": 5.285}, "sites": [["Bi", "4c", 0, 0.0969, 0.25], ["Mg", "8g", 0.1954, 0.4037, 0.25], ["P", "4c", 0, 0.698, 0.25], ["O", "8e", 0.1712, 0, 0], ["O", "8f", 0, 0.3764, 0.5079], ["O", "8g", 0.1622, 0.7691, 0.25]], "relaxed_in": "r²SCAN", "starting_structure": "a calculated one from the Materials Project"}, "values": {"electronic_permittivity": 3.2, "refractive_index": 1.79, "principal_refractive_indices": [1.742, 1.754, 1.871], "birefringence": 0.129, "reflectance_below_the_gap": 0.08, "electronic_polarisability_Å3_per_formula_unit": 12.4, "electronic_permittivity_tensor": [[3.03, 0, 0], [0, 3.08, 0], [0, 0, 3.5]], "born_charges_e": [{"site": "Bi", "mean": 3.43, "tensor": [[2.72, 0, 0], [0, 2.96, 0], [0, 0, 4.63]]}, {"site": "Mg", "mean": 2.19, "tensor": [[2.41, 0.31, 0], [0.28, 2.08, 0], [0, 0, 2.1]]}, {"site": "P", "mean": 3.4, "tensor": [[3.32, 0, 0], [0, 3.28, 0], [0, 0, 3.6]]}, {"site": "O1", "mean": -2.02, "tensor": [[-1.76, 0, 0], [0, -1.7, -0.35], [0, -1.13, -2.61]]}, {"site": "O2", "mean": -1.81, "tensor": [[-1.56, 0, 0], [0, -1.66, 0.5], [0, 0.57, -2.21]]}, {"site": "O3", "mean": -1.77, "tensor": [[-2.1, -0.36, 0], [-0.37, -1.83, 0], [0, 0, -1.39]]}]}, "ground_state": {"method": "r²SCAN", "program": "dft", "energy_above_hull_meV_per_atom": 0, "magnetic_order": "none"}, "notes_on_the_results": {"notes": ["The field's k-mesh was a little too coarse. So HSE06's response is corrected by two thirds of the change that r²SCAN shows from that mesh to a converged one, since HSE06's electronic permittivity changed by about that share in our tests. Uncorrected, the mean electronic permittivity is 3.18.", "The remaining notes are on the crystal's structure and ground state.", "Without spin–orbit coupling, a wide gap in r²SCAN of an oxide of Bi is typically within about 10% of the measured edge of absorption."]}, "run_times": {"this_property": ["HSE06 single point (20 atoms, 12 k-points): 10 s on 16 vCPUs (AMD EPYC).", "HSE06 DFPT permittivity and Born charges with their ground state (20 atoms, 12 k-points): 6.4 min on 16 vCPUs (AMD EPYC).", "r²SCAN DFPT permittivity and Born charges with their ground state (20 atoms, 12 k-points): 1.8 min on 4 vCPUs (AMD EPYC).", "r²SCAN DFPT permittivity and Born charges with their ground state (20 atoms, 48 k-points, further k-points of its own for the field's response): 12 s on 16 vCPUs (AMD EPYC).", "Together these used 1.9 vCPU-hours."]}}